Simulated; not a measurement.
{"stack": "GaP on Si(001)", "model": "The clean cell has 192 atoms and is 10.9 × 10.9 Å in the plane. It repeats 16 Å of Si and 16 Å of GaP, with no vacuum. The cell is a coherent (001) superlattice of 16 Å of Si and 16 Å of GaP, with Si's r²SCAN lattice constant in the plane (a = 5.444 Å). The GaP is compressed by 0.1%. Each interface has a plane that is half Ga and half Si, whose Ga–Si and Si–P bonds balance, so that it has no charge. In r²SCAN a filled band of the interfaces reaches 0.06 eV into Si's gap. By symmetry it has no field, so any slope in its layers comes from the lone k-point. It was built from the ideal lattices, and r²SCAN relaxed its atoms and its period.", "method": "Plane-wave PAW DFT, with waves that fade out about a cutoff of 510 eV and end at 561, the one k-point (¼, ¼, ¼) and 0.01 eV of Gaussian smearing. The meta-GGA r²SCAN and the screened hybrid HSE06 each relaxed all the atoms, at a fixed lattice. A layer's band edges are calculated apart, in the same functional on a k-mesh, and lined up by the potential at its inner atoms. They are the bulk material's, and lack a thin layer's confinement, though a monolayer's are those of the lone sheet. A crystal's have r²SCAN's shift from spin–orbit coupling, which nothing else has, and a glass's lie in the tails of its bands. The edges of Si are its own crystal's, with the stack's lattice, over the whole zone and with r²SCAN's shift from spin–orbit coupling. The edges of GaP are its own crystal's, with the stack's lattice, over the whole zone and with r²SCAN's shift from spin–orbit coupling.", "known_errors": "Against 7 measured valence offsets of heterojunctions, HSE06 was 0.12 eV off on average (23% of their size). That missed our marks, but beat predicting no change between like cases. This stack's HSE06 barrier for holes from Si into GaP, as a mean over its interfaces, is 0.30 eV (28%) under the median of 3 laboratories' measurements. G₀W₀'s edges aren't shown to be better than the hybrids'. It has no vertex terms or vibrations, its gap of Si is 1.41 eV, or 26% over the 1.12 measured at room temperature, and a start from r²SCAN made seven crystals' gaps 6 to 15% narrower.", "band_offsets": [{"at": "interface 1, the (001) interface of Si under GaP", "from": "Si", "into": "GaP", "barrier for holes, eV": {"HSE06": 0.76, "HISS": 0.79, "TASK": 0.87, "r²SCAN": 0.7}, "barrier for electrons, eV": {"HSE06": 0.33, "HISS": 0.3, "TASK": 0.46, "r²SCAN": 0.34}}, {"at": "interface 2, the (001) interface of GaP under Si", "from": "Si", "into": "GaP", "barrier for holes, eV": {"HSE06": 0.75, "HISS": 0.78, "TASK": 0.85, "r²SCAN": 0.69}, "barrier for electrons, eV": {"HSE06": 0.34, "HISS": 0.31, "TASK": 0.48, "r²SCAN": 0.36}}], "layers": [{"material": "Si", "heights_angstrom": [0.7, 17.0], "bulk_gap_eV": {"HSE06": 1.13, "HISS": 1.41, "TASK": 1.0, "r²SCAN": 0.76}, "the edges' shifts by G₀W₀ from HSE06, in the bulk crystal, eV": {"valence": -0.55, "conduction": -0.27}, "HSE06's slope of an electron's energy along z, eV/nm, by a fit that is drawn towards zero where the sites scatter": 0.03}, {"material": "GaP", "heights_angstrom": [17.0, 33.4], "bulk_gap_eV": {"HSE06": 2.22, "HISS": 2.5, "TASK": 2.33, "r²SCAN": 1.8}, "the edges' shifts by G₀W₀ from HSE06, in the bulk crystal, eV": {"valence": -0.62, "conduction": -0.27}, "HSE06's slope of an electron's energy along z, eV/nm, by a fit that is drawn towards zero where the sites scatter": -0.02}], "this_cell's_own_gap_at_its_k_point_eV": {"HSE06": 1.48, "HISS": 1.78, "TASK": 1.39, "r²SCAN": 1.09}, "structure_in_HSE06": {"lattice_angstrom": [[10.889, 0.0, 0.0], [0.0, 10.889, 0.0], [0.0, 0.0, 32.662]], "symbols": ["Ga", "Ga", "Ga", "Ga", "Si", "Si", "Si", "Si", "Si", "Si", "Si", "Si", "Si", "Si", "Si", "Si", "Si", "Si", "Si", "Si", "Si", "Si", "Si", "Si", "Si", "Si", "Si", "Si", "Si", "Si", "Si", "Si", "Si", "Si", "Si", "Si", "Si", "Si", "Si", "Si", "Si", "Si", "Si", "Si", "Si", "Si", "Si", "Si", "Si", "Si", "Si", "Si", "Si", "Si", "Si", "Si", "Si", "Si", "Si", "Si", "Si", "Si", "Si", "Si", "Si", "Si", "Si", "Si", "Si", "Si", "Si", "Si", "Si", "Si", "Si", "Si", "Si", "Si", "Si", "Si", "Si", "Si", "Si", "Si", "Si", "Si", "Si", "Si", "Si", "Si", "Si", "Si", "Si", "Si", "Si", "Si", "Si", "Si", "Si", "Si", "Ga", "Ga", "Ga", "Ga", "P", "P", "P", "P", "P", "P", "P", "P", "Ga", "Ga", "Ga", "Ga", "Ga", "Ga", "Ga", "Ga", "P", "P", "P", "P", "P", "P", "P", "P", "Ga", "Ga", "Ga", "Ga", "Ga", "Ga", "Ga", "Ga", "P", "P", "P", "P", "P", "P", "P", "P", "Ga", "Ga", "Ga", "Ga", "Ga", "Ga", "Ga", "Ga", "P", "P", "P", "P", "P", "P", "P", "P", "Ga", "Ga", "Ga", "Ga", "Ga", "Ga", "Ga", "Ga", "P", "P", "P", "P", "P", "P", "P", "P", "Ga", "Ga", "Ga", "Ga", "Ga", "Ga", "Ga", "Ga", "P", "P", "P", "P", "P", "P", "P", "P"], "positions_angstrom": [[0.0, 0.0, 0.75], [0.0, 5.44, 0.75], [5.44, 0.0, 0.75], [5.44, 5.44, 0.75], [2.72, 2.72, 0.71], [2.72, 8.17, 0.71], [8.17, 2.72, 0.71], [8.17, 8.17, 0.71], [1.39, 1.39, 2.08], [1.39, 6.83, 2.08], [6.83, 1.39, 2.08], [6.83, 6.83, 2.08], [4.06, 4.06, 2.08], [4.06, 9.5, 2.08], [9.5, 4.06, 2.08], [9.5, 9.5, 2.08], [0.0, 2.72, 3.42], [0.0, 8.17, 3.42], [5.44, 2.72, 3.42], [5.44, 8.17, 3.42], [2.72, 0.0, 3.42], [2.72, 5.44, 3.42], [8.17, 0.0, 3.42], [8.17, 5.44, 3.42], [1.35, 4.1, 4.78], [1.35, 9.54, 4.78], [6.79, 4.1, 4.78], [6.79, 9.54, 4.78], [4.1, 1.35, 4.78], [4.1, 6.79, 4.78], [9.54, 1.35, 4.78], [9.54, 6.79, 4.78], [0.0, 0.0, 6.16], [0.0, 5.45, 6.16], [5.44, 0.0, 6.16], [5.44, 5.44, 6.16], [2.72, 2.72, 6.12], [2.72, 8.17, 6.12], [8.17, 2.72, 6.12], [8.17, 8.17, 6.12], [1.37, 1.37, 7.5], [1.37, 6.81, 7.5], [6.81, 1.37, 7.5], [6.81, 6.81, 7.5], [4.07, 4.08, 7.5], [4.07, 9.52, 7.5], [9.52, 4.08, 7.5], [9.52, 9.52, 7.5], [0.0, 2.72, 8.85], [0.0, 8.17, 8.85], [5.44, 2.72, 8.85], [5.44, 8.17, 8.85], [2.72, 0.0, 8.85], [2.72, 5.45, 8.85], [8.17, 0.0, 8.85], [8.17, 5.45, 8.85], [1.35, 4.09, 10.21], [1.35, 9.54, 10.21], [6.8, 4.09, 10.21], [6.8, 9.54, 10.21], [4.09, 1.35, 10.21], [4.09, 6.8, 10.21], [9.54, 1.35, 10.21], [9.54, 6.8, 10.21], [0.0, 0.0, 11.59], [0.0, 5.45, 11.59], [5.44, 0.0, 11.59], [5.44, 5.45, 11.59], [2.72, 2.72, 11.54], [2.72, 8.17, 11.54], [8.17, 2.72, 11.54], [8.17, 8.17, 11.54], [1.38, 1.38, 12.92], [1.38, 6.82, 12.92], [6.82, 1.38, 12.92], [6.82, 6.82, 12.92], [4.07, 4.07, 12.92], [4.07, 9.51, 12.92], [9.51, 4.07, 12.92], [9.51, 9.51, 12.92], [0.0, 2.72, 14.28], [0.0, 8.17, 14.28], [5.44, 2.72, 14.28], [5.44, 8.17, 14.28], [2.72, 0.0, 14.28], [2.72, 5.45, 14.28], [8.17, 0.0, 14.28], [8.17, 5.45, 14.28], [1.34, 4.11, 15.63], [1.34, 9.55, 15.63], [6.78, 4.11, 15.63], [6.78, 9.55, 15.63], [4.1, 1.34, 15.63], [4.1, 6.78, 15.63], [9.55, 1.34, 15.63], [9.55, 6.78, 15.63], [0.0, 0.0, 17.0], [0.0, 5.45, 16.99], [5.44, 0.0, 16.99], [5.44, 5.45, 17.0], [2.72, 2.72, 16.96], [2.72, 8.17, 16.96], [8.17, 2.72, 16.96], [8.17, 8.17, 16.96], [1.32, 1.32, 18.34], [1.32, 6.77, 18.34], [6.77, 1.32, 18.34], [6.77, 6.77, 18.34], [4.12, 4.12, 18.34], [4.12, 9.57, 18.34], [9.56, 4.12, 18.34], [9.56, 9.57, 18.34], [0.0, 2.72, 19.71], [0.0, 8.17, 19.71], [5.44, 2.72, 19.71], [5.44, 8.17, 19.71], [2.72, 0.0, 19.71], [2.72, 5.45, 19.71], [8.17, 0.0, 19.71], [8.17, 5.45, 19.71], [1.38, 4.07, 21.08], [1.38, 9.51, 21.08], [6.82, 4.07, 21.08], [6.82, 9.51, 21.08], [4.07, 1.38, 21.08], [4.07, 6.82, 21.08], [9.51, 1.38, 21.08], [9.51, 6.82, 21.08], [0.0, 0.0, 22.43], [0.0, 5.44, 22.43], [5.44, 0.0, 22.43], [5.44, 5.44, 22.43], [2.72, 2.72, 22.47], [2.72, 8.17, 22.47], [8.17, 2.72, 22.47], [8.17, 8.17, 22.47], [1.35, 1.35, 23.82], [1.35, 6.8, 23.82], [6.8, 1.35, 23.82], [6.8, 6.8, 23.82], [4.09, 4.09, 23.82], [4.09, 9.54, 23.82], [9.53, 4.09, 23.82], [9.53, 9.54, 23.82], [0.0, 2.72, 25.19], [0.0, 8.17, 25.19], [5.44, 2.72, 25.19], [5.44, 8.17, 25.19], [2.72, 0.0, 25.19], [2.72, 5.44, 25.19], [8.17, 0.0, 25.19], [8.17, 5.44, 25.19], [1.37, 4.08, 26.55], [1.37, 9.52, 26.55], [6.81, 4.08, 26.55], [6.81, 9.52, 26.55], [4.08, 1.37, 26.55], [4.08, 6.81, 26.55], [9.52, 1.37, 26.55], [9.52, 6.81, 26.55], [0.0, 0.0, 27.9], [0.0, 5.44, 27.9], [5.44, 0.0, 27.9], [5.44, 5.44, 27.9], [2.72, 2.72, 27.94], [2.72, 8.17, 27.94], [8.17, 2.72, 27.94], [8.17, 8.17, 27.94], [1.34, 1.34, 29.29], [1.34, 6.79, 29.29], [6.79, 1.34, 29.29], [6.79, 6.79, 29.29], [4.1, 4.1, 29.29], [4.1, 9.54, 29.29], [9.54, 4.1, 29.29], [9.54, 9.54, 29.29], [0.0, 2.72, 30.66], [0.0, 8.17, 30.66], [5.44, 2.72, 30.66], [5.44, 8.17, 30.66], [2.72, 0.0, 30.66], [2.72, 5.44, 30.66], [8.17, 0.0, 30.66], [8.17, 5.44, 30.66], [1.4, 4.05, 32.03], [1.4, 9.49, 32.03], [6.84, 4.05, 32.03], [6.84, 9.49, 32.03], [4.05, 1.4, 32.03], [4.05, 6.84, 32.03], [9.49, 1.4, 32.03], [9.49, 6.84, 32.03]]}, "run_times": ["r²SCAN relaxation (192 atoms): 38 s on 16 vCPUs (AMD EPYC).", "r²SCAN single point with a search for lower states in the DFT code (192 atoms): 94 s on 16 vCPUs (AMD EPYC).", "HSE06 relaxation (192 atoms): 19 s on one H200.", "HSE06 single point with a search for lower states in the DFT code (192 atoms): 30 s on one H200.", "HISS single point with a search for lower states in the DFT code (192 atoms): 69 s on one H200.", "TASK single point with a search for lower states in the DFT code (192 atoms): 103 s on 16 vCPUs (AMD EPYC)."]}